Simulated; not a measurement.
{"formula": "NaLiPbBr4", "space_group": "Imma", "property": "relaxed structure and formation energy", "method": {"name": "r²SCAN+rVV10", "program": "dft"}, "notes": ["A learned potential took the relaxation's first steps, and DFT finished it. No distortion of lower symmetry was looked for, except any that an order of spins or orbitals brings, so the crystal may be unstable against one.", "The values with spin–orbit coupling rest on a further run, with no atom moved. All the others leave it out. In our tests on four compounds of Pb, formation energies lay 0.12 eV per atom below measured enthalpies on average without the coupling, and 0.03 below with it.", "The hull is built from a list of measured and predicted phases of these elements, in the same method. Most of those were relaxed by a learned potential and then loosely by DFT, which in a few left the potential's cell as it was.", "Without spin–orbit coupling, which lowers free atoms of Tl, Pb, Bi and Po, the cohesive energy is too high.", "A label such as Br1 counts that element's sites, in the structure's order.", "The formation energy is relative to bcc Na, bcc Li, fcc Pb and solid Br₂.", "Our list of phases has no other structure of this formula, so none was compared.", "Without spin–orbit coupling, the gap in r²SCAN+rVV10 of a halide of Tl or Pb is typically about 10% too narrow.", "With spin–orbit coupling a gap in r²SCAN+rVV10 is usually too narrow, so it needn't be nearer the real one than the gap without."], "structure": {"cell": {"a": 8.27, "b": 8.545, "c": 11.876}, "sites": [["Na", "4c", 0.25, 0.25, 0.25], ["Li", "4e", 0, 0.25, 0.6416], ["Pb", "4a", 0, 0, 0], ["Br", "8h", 0, 0.007, 0.2526], ["Br", "8i", 0.2398, 0.25, 0.4991]], "relaxed_in": "r²SCAN+rVV10", "before_relaxation": {"source": "a calculated one from the Alexandria database", "space_group": "Imma", "cell": {"a": 8.447, "b": 8.707, "c": 12.102}, "sites": [["Na", "4c", 0.25, 0.25, 0.25], ["Li", "4e", 0, 0.25, 0.6413], ["Pb", "4a", 0, 0, 0], ["Br", "8h", 0, 0.0058, 0.2508], ["Br", "8i", 0.2437, 0.25, 0.4999]]}}, "values": {"formation_energy_eV_per_atom": -1.429, "energy_above_hull_meV_per_atom": 33, "cohesive_energy_eV_per_atom": 3.11, "band_gap_eV": 3.55, "gap_is_direct": false, "least_direct_gap_eV": 3.81, "density_g_per_cm3": 4.41, "volume_Å3_per_atom": 29.97, "magnetic_order": "none", "formation_energy_with_spin_orbit_eV_per_atom": -1.387, "band_gap_with_spin_orbit_eV": 3.02, "least_direct_gap_with_spin_orbit_eV": 3.25, "dimensions_of_bonding": 3, "is_polar": false, "nearest_neighbours_Å": {"Li–Br": 2.53, "Na–Br": 2.93, "Pb–Br": 3.0}, "neighbours": {"Na": "6 Br (4 at 2.93 and 2 at 2.96 Å) [NaBr₆ octahedron]", "Li": "4 Br (2 at 2.53 and 2 at 2.61 Å) [LiBr₄ tetrahedron, angles 99 to 120°]", "Pb": "6 Br (2 at 3.00 and 4 at 3.03 Å) [PbBr₆ octahedron]", "Br1": "1 Li at 2.53 Å, 2 Na at 2.93 Å and 1 Pb at 3.00 Å", "Br2": "1 Li at 2.61 Å, 1 Na at 2.96 Å and 2 Pb at 3.03 Å"}, "lowest_mixture_of_other_formulas": [{"formula": "PbBr2", "space_group": "Pnma", "share_of_atoms": 0.429, "formation_energy_eV_per_atom": -1.055, "structure_is_from": "the Materials Project"}, {"formula": "LiBr", "space_group": "Fm-3m", "share_of_atoms": 0.286, "formation_energy_eV_per_atom": -1.736, "structure_is_from": "the Materials Project"}, {"formula": "NaBr", "space_group": "Fm-3m", "share_of_atoms": 0.286, "formation_energy_eV_per_atom": -1.8, "structure_is_from": "the Materials Project"}], "energy_above_that_mixture_meV_per_atom": 33}, "notes_on_the_results": {"notes": ["Through its 6 Br, Na shares edges with 2 Na and 4 Pb, and corners with 6 Li. Through its 4 Br, Li shares corners with 6 Na and 6 Pb. Through its 6 Br, Pb shares edges with 4 Na and 2 Pb, and corners with 6 Li.", "No moments survive from a start with parallel spins.", "The band gap is indirect, from the zone-boundary point k = (0, 0, 1) to the zone-boundary point k = (0.5, 0, 0.5). The least direct gap lies at the zone-boundary point k = (0.5, 0, 0.5). Here k is in the reciprocal axes of the conventional cell."], "on_the_method": {"known_error": "On compounds with a large volume per atom in our tests, it missed measured formation enthalpies by 0.06 eV per atom and volumes by 1.7% on average. Its competing phases and elements may have used any of our builds. Put on one zero, their energies agreed within 0.13 meV per atom in nine of ten, but about one magnetic run in fifty ended in another state."}}, "run_times": {"relaxation_and_ground_state": ["The learned potential PET-MAD, first guess at the structure, which DFT may not use (14 atoms): 11 s on 4 vCPUs (AMD EPYC).", "r²SCAN+rVV10 single point, 2 runs (14 atoms): 6 s (16 k-points) and 20 s (3×3×3 k-mesh, spin-polarised) on 4 vCPUs (Intel Xeon).", "r²SCAN+rVV10 single point (14 atoms, 5×5×5 k-mesh): 6 s on 16 vCPUs (Intel Xeon).", "r²SCAN+rVV10 relaxation (14 atoms, 3×3×3 k-mesh, 5 steps): 10 s on 16 vCPUs (Intel Xeon).", "r²SCAN+rVV10 single point with band energies, 2 runs (14 atoms, 3×3×3 k-mesh): 9 s (bands at 32 k-points) and 14 s (bands at 55 k-points) on 16 vCPUs (Intel Xeon).", "r²SCAN+rVV10+SOC single point with band energies, 2 runs (14 atoms, 16 k-points): 7 s (bands at 10 k-points) and 8 s (with a search for the band edges over many further k-points) on 16 vCPUs (Intel Xeon).", "Together these used 17 vCPU-minutes."]}}